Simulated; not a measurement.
{"formula": "Fe3Co4Zn", "space_group": "P4/mmm", "property": "relaxed structure and formation energy", "method": {"name": "r²SCAN", "program": "dft", "known_error": "On magnetic metals in our tests, it missed measured formation enthalpies by 0.08 eV per atom and volumes by 2% on average. Its competing phases and elements may have used any of our builds. Put on one zero, their energies agreed within 0.13 meV per atom in nine of ten, but about one magnetic run in fifty ended in another state."}, "notes": ["A learned potential took the relaxation's first steps, and DFT finished it. No distortion of lower symmetry was looked for, except any that an order of spins or orbitals brings, so the crystal may be unstable against one.", "The hull is built from a list of measured and predicted phases of these elements, in the same method. Most of those were relaxed by a learned potential and then loosely by DFT, which in a few left the potential's cell as it was.", "In our tests the cohesive energies of 22 transition metals missed by 0.4 eV per atom on average, and a compound carries its elements' errors in proportion.", "The states at the Fermi level are averaged over about 0.1 eV.", "A label such as Fe1 counts that element's sites, in the structure's order.", "r²SCAN puts the magnetic metals Cr, Fe and Co too low in energy beside many of their compounds, so one that has been made can seem unstable, most of all where that element is among its competing phases. In our tests, the formation energies of CoSb, Co₂P, Zr₂Co, HfCo₂, FeGe, FeSi and Cr₃Si lay about 0.1 to 0.2 eV per atom above measured ones, but those of Pt's alloys with Cr or Fe (CrPt₃, FePt, FePt₃ and Fe₃Pt) lay about as far below.", "r²SCAN can give a metal moments that are too large, or that the real one lacks, and can choose the wrong order."], "structure": {"cell": {"a": 4, "c": 5.669}, "sites": [["Fe", "1a", 0, 0, 0], ["Fe", "1b", 0, 0, 0.5], ["Fe", "1c", 0.5, 0.5, 0], ["Co", "4i", 0, 0.5, 0.2423], ["Zn", "1d", 0.5, 0.5, 0.5]], "relaxed_in": "r²SCAN", "before_relaxation": {"source": "a calculated one from the Alexandria database", "space_group": "P4/mmm", "cell": {"a": 4.018, "c": 5.728}, "sites": [["Fe", "1a", 0, 0, 0], ["Fe", "1b", 0, 0, 0.5], ["Fe", "1c", 0.5, 0.5, 0], ["Co", "4i", 0, 0.5, 0.2424], ["Zn", "1d", 0.5, 0.5, 0.5]]}}, "values": {"formation_energy_eV_per_atom": -0.15, "energy_above_hull_meV_per_atom": 29, "cohesive_energy_eV_per_atom": 4.45, "band_gap_eV": 0.0, "states_at_fermi_level_per_eV_per_atom": 0.61, "unenhanced_sommerfeld_coefficient_mJ_per_K2_per_mol_of_atoms": 1.43, "density_g_per_cm3": 8.58, "volume_Å3_per_atom": 11.34, "magnetic_order": "ferromagnetic", "kind_of_order_is_decided_in_this_method": true, "net_moment_μB_per_formula_unit": 14.6, "dimensions_of_bonding": 3, "is_polar": false, "nearest_neighbours_Å": {"Fe–Co": 2.43, "Co–Zn": 2.48}, "neighbours": {"Fe1": "8 Co at 2.43 Å and 6 Fe at 2.83 Å", "Fe2": "8 Co at 2.48 Å, 4 Zn at 2.83 Å and 2 Fe at 2.83 Å", "Fe3": "8 Co at 2.43 Å, 4 Fe at 2.83 Å and 2 Zn at 2.83 Å", "Co": "6 Fe (4 at 2.43 and 2 at 2.48 Å), 2 Zn at 2.48 Å and 5 Co (1 at 2.75 and 4 at 2.83 Å)", "Zn": "8 Co at 2.48 Å and 6 Fe at 2.83 Å"}, "shortest_distances_of_other_pairs_Å": {"Zn–Zn": 4.0}, "lowest_mixture_of_other_formulas": [{"formula": "FeCo", "space_group": "Pm-3m", "share_of_atoms": 0.5, "formation_energy_eV_per_atom": -0.219, "structure_is_from": "the Materials Project"}, {"formula": "Fe3Co4", "space_group": "I4/mmm", "share_of_atoms": 0.292, "formation_energy_eV_per_atom": -0.189, "structure_is_from": "Alexandria"}, {"formula": "Co2Zn3", "space_group": "P4_132", "share_of_atoms": 0.208, "formation_energy_eV_per_atom": -0.069, "structure_is_from": "our own calculations"}], "energy_above_that_mixture_meV_per_atom": 29}, "notes_on_the_results": {"notes": ["The formation energy is relative to ferromagnetic bcc Fe, ferromagnetic fcc Co (lower in r²SCAN than its usual form) and hcp Zn.", "Another structure of this formula, one from our own calculations in space group R-3m, lies 8 meV per atom below the crystal. That structure has a formation energy of −0.158 eV per atom and 11.3 Å³ per atom, and is listed with 8 atoms in its primitive cell. On its own mesh of k-points, that structure's gap is zero in r²SCAN.", "The relaxed crystal is itself among the listed phases, one from Alexandria."]}, "run_times": {"relaxation_and_ground_state": ["The learned potential PET-OMat, first guess at the structure, which DFT may not use (8 atoms): 9 s on 4 vCPUs (AMD EPYC).", "r²SCAN single point, 15 runs (8 atoms): from 9 s (96 k-points, spin-polarised) to 28 s (384 k-points, spin-polarised, light settings) on 4 vCPUs (AMD EPYC), summing to 4.6 min.", "r²SCAN single point, 6 runs (16 atoms, spin-polarised, light settings): from 10 s to 19 s (both of those: 192 k-points) on 16 vCPUs (AMD EPYC), summing to 82 s.", "r²SCAN relaxation, 4 runs (8 atoms, 392 k-points, spin-polarised): from 10 s (6 steps) to 23 s (7 steps) on 16 vCPUs (AMD EPYC), summing to 60 s.", "r²SCAN single point (8 atoms, 384 k-points, spin-polarised, light settings): 3.7 min on 4 vCPUs (AMD EPYC).", "r²SCAN single point with band energies (8 atoms, 972 k-points, bands at 233 k-points, spin-polarised): 11 s on 16 vCPUs (AMD EPYC).", "Together these used 75 vCPU-minutes."]}}